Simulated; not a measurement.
{"series": "Molecular crystals with Si bonded to C, Cl, N, and no metal", "what_changes": "the molecule", "about": "These values are gathered from the members' own records, and the series may have further members that aren't given here. A pair of members is compared in the methods that have both. The methods disagree on it if two put it in opposite orders, each by more than any stated margin, and it's otherwise too close to tell if one is within that margin. Signs are counted likewise. A percentage is null where the mean size is within the margin. Agreement between methods doesn't show that they're right.", "quantities": [{"quantity": "the static energy of sublimation, in kJ/mol", "methods_and_checks": ["Plane-wave PAW DFT in VASP 6.6.1, at 520 eV, without spin–orbit coupling. rev-vdW-DF2 relaxed the crystal, with its cell and in its starting symmetry unless a mode at Γ proved clearly unstable, and the free molecule. r²SCAN-D4, r²SCAN+rVV10 and, in all but the dearest crystals, PBE0-D4 are single points on those structures. The compound is taken to stay this crystal and to evaporate whole: melting, other crystal forms, the loss of a ligand and decomposition weren't calculated, so a value doesn't show that it can be sublimed. In a check against measurements, rev-vdW-DF2 met our marks for enthalpies and temperatures, but missed our mark for changes between like compounds. They're mostly halides, carbonyls, cyclopentadienyls and β-diketonates, with no amide or alkoxide. Some vibrations, single points and gases' shapes were redone after its first scores. On 69 measured crystals the enthalpy's mean error was 13% in rev-vdW-DF2, 13% in r²SCAN-D4, 19% in r²SCAN+rVV10 and 11% in PBE0-D4, with biases of +8%, +3%, +17% and +3%. Part of that is the measurements', as two of one compound differ by 13% on average, in the 39 that have several. In rev-vdW-DF2 the change between 92 like pairs was off by 14 kJ/mol (81% of its mean size), with the right sign in 40 of the 53 changes of 10 kJ/mol or more. On 29, the kelvins at which a measured pressure is reached were off by 8%, 12%, 8% and 12%, in that order of methods, and the pressures by a mean 1.0, 1.6, 1.0 and 1.7 powers of ten. For the 16 metal-organics, hypothetical packings included, log10 of the calculated pressure over the measured one averaged +1.2, +1.9, +0.1 and +2.4, and 9 M(acac)3's entropies of sublimation were 12 to 20% too high, which r²SCAN+rVV10's high enthalpies offset. Hypothetical packings were off by 24% in 25 enthalpies and 15% in 6 temperatures, in rev-vdW-DF2. The worst temperature, ZrBr4's, was off by -44%."], "members": [{"member": "C8H22Cl2N2Si3 (C[Si](C)(C)N1CCN([Si](C)(C)C)[Si]1(Cl)Cl) in Pbcn, COD 2016251", "rev-vdW-DF2": 109.6, "r²SCAN-D4": 96.4, "r²SCAN+rVV10": 107.1, "PBE0-D4": 98.1}, {"member": "C18H40Cl2N2Si4 in P2_1/c, COD 2001993", "rev-vdW-DF2": 137.6, "r²SCAN-D4": 119.2, "r²SCAN+rVV10": 137.6, "PBE0-D4": 115.7}], "agreement": {"margin": 2.0, "all methods": {"on_each_member's_sign": {"agree": 2, "disagree": 0}, "on_each_pair's_order": {"agree": 1, "disagree": 0}}, "r²SCAN-D4 against rev-vdW-DF2": {"on_each_member's_sign": {"agree": 2, "disagree": 0}, "on_each_pair's_order": {"agree": 1, "disagree": 0}, "mean_difference": -15.8, "mean_absolute_difference_as_percent_of_the_mean_size": 12.8, "mean_absolute_difference_in_changes_between_members_as_percent_of_their_mean_size": 18.6}, "r²SCAN+rVV10 against rev-vdW-DF2": {"on_each_member's_sign": {"agree": 2, "disagree": 0}, "on_each_pair's_order": {"agree": 1, "disagree": 0}, "mean_difference": -1.25, "mean_absolute_difference_as_percent_of_the_mean_size": 1.0, "mean_absolute_difference_in_changes_between_members_as_percent_of_their_mean_size": 8.9}, "PBE0-D4 against rev-vdW-DF2": {"on_each_member's_sign": {"agree": 2, "disagree": 0}, "on_each_pair's_order": {"agree": 1, "disagree": 0}, "mean_difference": -16.7, "mean_absolute_difference_as_percent_of_the_mean_size": 13.5, "mean_absolute_difference_in_changes_between_members_as_percent_of_their_mean_size": 37.1}}}]}